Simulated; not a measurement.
{"formula": "NaFeVTe3", "space_group": "P2_1/m", "property": "band gap", "method": {"name": "HSE06, without phonons or spin–orbit coupling", "program": "dft", "known_error": "In our tests HSE06 left no gap in two magnets that are measured to have one of about 1 eV or more."}, "notes": ["The calculation keeps the crystal's symmetry, so it could miss a gap that needs orbitals or charges to order, or atoms to pair.", "The remaining notes are on the crystal's structure and ground state.", "r²SCAN can give a metal moments that are too large, or that the real one lacks, and can choose the wrong order.", "r²SCAN puts the magnetic metals Cr, Fe and Co too low in energy beside many of their compounds, so this crystal's energy above the hull may be too high."], "caution": "The crystal's structure or ground state is in some doubt; see the notes after the results.", "structure": {"cell": {"a": 8.491, "b": 3.845, "c": 10.105, "beta": 109.72}, "sites": [["Na", "2e", 0.2576, 0.25, 0.2265], ["Fe", "2e", 0.4308, 0.25, 0.9111], ["V", "2e", 0.8133, 0.25, 0.335], ["Te", "2e", 0.4126, 0.25, 0.6492], ["Te", "2e", 0.7628, 0.25, 0.046], ["Te", "2e", 0.9374, 0.25, 0.6291]], "relaxed_in": "r²SCAN", "starting_structure": "a calculated one from the Open Quantum Materials Database"}, "values": {"band_gap_eV": 0.0}, "ground_state": {"method": "r²SCAN", "program": "dft", "energy_above_hull_meV_per_atom": 26, "band_gap_eV": 0.0, "band_gap_with_spin_orbit_eV": 0.0, "magnetic_order": "ferrimagnetic", "kind_of_order_is_decided_in_this_method": false}, "notes_on_the_results": {"notes": ["It isn't counted as a half-metal in HSE06: the minority spin has a gap of 0.07 eV, but the Fermi level lies at or beyond its upper edge.", "The remaining notes are on the crystal's structure and ground state.", "The magnetic order is undecided, since the lowest states are too close to rank with confidence."]}, "run_times": {"this_property": ["HSE06 single point with band energies (12 atoms, 48 k-points, bands at 11 k-points, spin-polarised): 3.9 min on 16 vCPUs (Intel Xeon).", "HSE06 single point with band energies (12 atoms, 48 k-points, bands at 11 k-points, spin-polarised): 2.8 min on 32 vCPUs (Intel Xeon).", "PBEsol+U single point, 2 runs (12 atoms, 12 k-points, spin-polarised): 15 to 16 s each on 4 vCPUs (Intel Xeon).", "PBEsol+U search for the lowest filling of the orbitals (12 atoms, 12 k-points, spin-polarised, light settings): 46 s on 4 vCPUs (Intel Xeon).", "Together these used 2.6 vCPU-hours."]}}